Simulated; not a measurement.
{"formula": "BaTe2F10", "space_group": "C2/c", "property": "one free layer's structure and bands, and the energy to peel it off the crystal", "method": {"name": "r²SCAN+rVV10, with HSE06 for the gap that is marked so", "program": "dft", "known_error": "In our tests its exfoliation energies lay within the wide scatter of measurements for three crystals and 35% under the one measurement for a fourth, the gaps of 11 monolayers were on average a fifth narrower than tunnelling spectra give on a substrate (which itself narrows them), and the ionisation energies of three dichalcogenides were within 0.15 eV of the usual values on a substrate, so that with the narrow gaps their affinities came out 0.4 to 0.6 eV too large, while wide-gap BN's ionisation energy was 1.5 eV too small. Those tests were all without HSE06."}, "notes": ["X lies along the layer's a, and Y along its b.", "The layer's other figures leave out spin–orbit coupling.", "The shortest contact between the crystal's layers is Te–F.", "The layer was relaxed with about 14 Å of vacuum between its images, keeping its symmetry, and wasn't tested for distortions or unstable vibrations. Its cell is converged to about 0.3% by its stress, with any steps made between relaxations in fixed cells.", "The space group and the ground state are the bulk crystal's, as are the sizes of the errors in the later notes, though their warnings about the method hold for the layer too.", "The remaining notes are on the crystal's structure and ground state.", "The gap of a halide in r²SCAN+rVV10 is typically 25 to 35% too narrow, by our tests."], "caution": "Some of these results are doubtful; see the notes after them.", "values": {"exfoliation_energy_meV_per_Å2": 27.7, "exfoliation_energy_meV_per_atom": 51, "layer_band_gap_eV": 6.11, "layer_gap_is_direct": false, "layer_least_direct_gap_eV": 6.22, "layer_valence_top_at": "X", "layer_conduction_bottom_at": "Γ", "layer_band_gap_hse06_eV": 6.99, "layer_band_gap_with_spin_orbit_eV": 6.02, "layer_ionisation_energy_eV": 7.88, "layer_electron_affinity_eV": 1.77, "layer_magnetic_order": "none", "layer_thickness_between_outermost_nuclei_Å": 6.47, "layer_strain_when_freed_percent": {"least": -0.4, "greatest": -0.3}, "layer_spacing_in_the_crystal_Å": 7.96, "shortest_contact_between_layers_Å": 2.83}, "structure": {"free_layer": {"layer_group_in_its_standard_setting": "p2/b11", "cell": {"a": 4.797, "b": 9.964, "gamma": 90.0}, "columns": ["element", "x", "y", "height_Å"], "atoms": [["Ba", 0.0374, 0.25, 0.0], ["Ba", 0.9626, 0.75, 0.0], ["Te", 0.4407, 0.4638, -2.551], ["Te", 0.5593, 0.9638, -2.551], ["Te", 0.4407, 0.0362, 2.551], ["Te", 0.5593, 0.5362, 2.551], ["F", 0.2536, 0.6197, -3.235], ["F", 0.7464, 0.1197, -3.235], ["F", 0.0897, 0.3598, -2.623], ["F", 0.9103, 0.8598, -2.623], ["F", 0.2794, 0.0825, -1.758], ["F", 0.7206, 0.5825, -1.758], ["F", 0.4452, 0.824, -1.186], ["F", 0.5548, 0.324, -1.186], ["F", 0.2514, 0.5191, -0.948], ["F", 0.7486, 0.0191, -0.948], ["F", 0.2514, 0.9809, 0.948], ["F", 0.7486, 0.4809, 0.948], ["F", 0.4452, 0.676, 1.186], ["F", 0.5548, 0.176, 1.186], ["F", 0.2794, 0.4175, 1.758], ["F", 0.7206, 0.9175, 1.758], ["F", 0.0897, 0.1402, 2.623], ["F", 0.9103, 0.6402, 2.623], ["F", 0.2536, 0.8803, 3.235], ["F", 0.7464, 0.3803, 3.235]], "relaxed_in": "r²SCAN+rVV10"}, "bulk_crystal": {"cell": {"a": 17.112, "b": 4.816, "c": 9.992, "beta": 111.54}, "sites": [["Ba", "4e", 0, 0.04, 0.25], ["Te", "8f", 0.1606, 0.452, 0.5642], ["F", "8f", 0.061, 0.2538, 0.555], ["F", "8f", 0.0737, 0.4389, 0.8695], ["F", "8f", 0.1094, 0.2747, 0.1522], ["F", "8f", 0.1676, 0.0968, 0.4625], ["F", "8f", 0.2024, 0.2612, 0.7485]], "relaxed_in": "r²SCAN+rVV10", "starting_structure": "a calculated one from the Materials Project"}}, "ground_state": {"method": "r²SCAN+rVV10", "program": "dft", "energy_above_hull_meV_per_atom": 0, "magnetic_order": "none"}, "notes_on_the_results": {"notes": ["Where the edges lie is less sure than the gap, since other valleys may come close.", "In HSE06, by the DFT code, at the same positions and without spin–orbit coupling, the layer's gap is 6.99 eV, indirect by 0.13 eV. The crystal's gap in HSE06 is 6.56 eV.", "In the DFT code's r²SCAN+rVV10, the layer's gap is 6.02 eV with spin–orbit coupling and 6.11 eV without."]}, "run_times": {"this_property": ["r²SCAN+rVV10 single point, 15 runs (26 atoms): from 7 s to 13 s (both of those: 60 k-points) on 16 vCPUs (AMD EPYC), summing to 2.6 min.", "r²SCAN+rVV10 single point (26 atoms, 8 k-points, cell with vacuum): 16 s on 4 vCPUs (AMD EPYC).", "r²SCAN+rVV10 relaxation in a fixed cell, 4 runs (26 atoms, 15 k-points, cell with vacuum): from 13 s (5 steps) to 16 s (7 steps) on 16 vCPUs (AMD EPYC), summing to 59 s.", "r²SCAN+rVV10 single point with band energies, 4 runs (26 atoms, 15 k-points, cell with vacuum): from 12 s (bands at 22 k-points) to 28 s (bands at 40 k-points) on 16 vCPUs (AMD EPYC), summing to 85 s.", "HSE06 single point with band energies (26 atoms, 8 k-points, bands at 2 k-points, cell with vacuum): 44 s on 32 vCPUs (Intel Xeon).", "HSE06 single point with band energies (26 atoms, 16 k-points, bands at 4 k-points): 27 s on 16 vCPUs (AMD EPYC).", "r²SCAN+rVV10+SOC single point with band energies (26 atoms, 8 k-points, bands at 14 k-points, cell with vacuum): 59 s on 16 vCPUs (AMD EPYC).", "Together these used 2.1 vCPU-hours."]}}